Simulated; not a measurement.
{"material": "amorphous Hf₈₈La₁₂ oxide", "nominal_atomic_percent": {"Hf": 29.93, "La": 4.08, "O": 65.99}, "how_its_cells_were_made": "The learned potential PET-MAD-S 1.6 cooled 6 melts of about 100 atoms (starting temperature 4400 to 4500 K) at 96 to 99 K/ps, with its pressure corrected to DFT's, to 45% of their starting temperature, and then to 300 K in a few ps. VASP, in r²SCAN+rVV10 without spin, then relaxed each glass's atoms and volume at 0 K. Springs kept the hot anions from pairing. So fast a quench leaves more disorder than a real glass has, and the composition may really crystallise or unmix.", "cell": "Number 3 of 6. One cell's values scatter about the glass's.", "atoms_in_the_cell": {"Hf": 30, "La": 4, "O": 66}, "structure": {"method": "A learned potential's quench, last relaxed in r²SCAN+rVV10 by our DFT code.", "cubic_cell_side_angstrom": 10.913, "positions_angstrom": {"Hf": [[3.32, 3.33, 4.46], [1.67, 9.05, 9.25], [9.71, 6.0, 1.69], [5.9, 4.63, 2.11], [5.06, 10.84, 3.37], [2.68, 9.13, 5.14], [0.63, 0.66, 5.83], [7.21, 9.08, 9.35], [3.03, 2.87, 1.16], [1.55, 1.25, 9.61], [10.87, 6.38, 9.45], [0.33, 6.42, 5.24], [5.98, 2.01, 5.9], [0.86, 3.74, 7.29], [9.1, 1.04, 7.76], [9.93, 8.83, 7.34], [3.28, 6.75, 7.58], [10.13, 3.26, 10.83], [0.27, 3.4, 3.82], [4.47, 10.68, 10.63], [7.13, 5.22, 10.06], [1.92, 5.94, 1.95], [7.22, 9.03, 1.91], [7.0, 2.04, 0.55], [4.48, 7.32, 0.04], [6.15, 5.22, 6.33], [4.13, 10.55, 7.38], [9.79, 10.72, 10.89], [8.12, 4.79, 4.19], [10.15, 8.77, 3.43]], "La": [[8.53, 1.01, 3.47], [4.19, 3.51, 8.72], [1.56, 0.13, 2.36], [6.79, 8.48, 5.41]], "O": [[10.51, 8.38, 9.37], [4.63, 3.8, 5.99], [2.9, 8.76, 7.52], [7.21, 3.55, 5.57], [8.25, 9.49, 0.2], [9.22, 3.15, 3.91], [9.21, 5.54, 10.6], [0.08, 4.25, 9.16], [7.75, 6.21, 5.69], [4.37, 1.65, 4.39], [4.99, 6.83, 6.5], [6.17, 0.71, 10.28], [7.97, 5.02, 2.12], [4.34, 6.24, 9.26], [8.28, 9.49, 3.72], [2.5, 4.92, 7.38], [0.5, 6.52, 0.57], [6.38, 4.62, 8.26], [8.87, 10.39, 8.98], [7.35, 1.53, 7.29], [0.58, 10.23, 7.8], [2.51, 0.03, 6.09], [7.26, 7.13, 9.5], [10.01, 8.09, 5.36], [2.53, 4.61, 0.51], [4.67, 9.65, 5.62], [3.48, 1.88, 10.34], [1.11, 2.19, 0.44], [10.28, 10.23, 1.99], [10.72, 4.09, 1.75], [9.87, 5.73, 3.77], [5.74, 8.95, 0.29], [3.22, 8.92, 10.67], [10.55, 2.12, 6.92], [10.84, 4.52, 5.69], [10.33, 1.53, 9.55], [0.67, 7.34, 3.07], [6.04, 6.14, 0.71], [3.24, 9.81, 3.38], [8.16, 3.3, 10.28], [0.03, 1.31, 3.98], [6.59, 0.46, 4.75], [6.7, 2.75, 2.41], [1.85, 7.03, 9.17], [5.75, 8.87, 3.23], [8.87, 7.74, 2.08], [0.91, 10.43, 10.69], [6.08, 5.3, 3.97], [4.73, 1.51, 7.42], [3.56, 6.89, 1.73], [2.98, 10.79, 9.08], [4.08, 3.91, 2.62], [1.78, 4.94, 3.79], [2.08, 2.39, 8.13], [5.69, 3.65, 0.08], [0.83, 9.83, 4.47], [5.41, 9.67, 8.66], [2.04, 2.43, 2.88], [2.16, 7.21, 5.6], [9.59, 10.72, 6.22], [7.95, 8.68, 7.44], [6.73, 0.11, 2.01], [1.68, 2.69, 5.45], [4.04, 0.6, 1.57], [10.72, 6.75, 7.36], [9.04, 1.49, 0.91]]}}, "density": {"method": "The volume that VASP's r²SCAN+rVV10 gave after the learned potential's quench.", "known_error": "It was 4% from the measured density (root mean square) in 45 oxide glasses and dense films.", "g_per_cm3": 8.9}, "thermal_conductivity": {"method": "Calculated by the harmonic theory of Allen and Feldman, in r²SCAN+rVV10 without spin, by our plane-wave PAW DFT code. That relaxed the cell's atoms again at its volume, to 0.003 eV/Å, and found its force constants by perturbation theory, at 500 eV and Γ. They were interpolated to 4×4×4 wavevectors, with the long-ranged forces of the Born charges. A mode's diffusivity sums its couplings to the others by the heat flux, and we gave that sum's delta function a Gaussian's standard deviation of 1.1 meV, which is four spacings of the lower half of the modes. The modes have Bose–Einstein statistics, and the structure is frozen at every temperature. Anharmonicity, the long free paths of sound waves, any electrons' heat and a film's interfaces are left out.", "known_error": "It usually reads low, and it failed its check on films. For about 55 bulk oxide glasses at room temperature, it gave a median 0.8 of the measured value, and 0.65 to 1.1 for eight in ten. About a quarter of those were measured as diffusivities, which we multiplied by our own heat capacities. For 19 oxide and nitride films the median was 0.8 too, but that range was 0.5 to 1.6, and it predicted the changes between one laboratory's films no better than assuming none. In–Zn and In–Ga–Zn oxides read 0.45 to 0.75, and no oxide of Hf or Zr could be checked. Other temperatures are nearly unchecked, and the cold values can be much lower still, as Si₃N₄'s was at 100 K.", "at_300_k_w_per_m_k": 0.806, "along_x_y_and_z_at_300_k_w_per_m_k": [0.822, 0.807, 0.788], "by_temperature_w_per_m_k": {"100 K": 0.412, "150 K": 0.558, "200 K": 0.669, "250 K": 0.749, "300 K": 0.806, "400 K": 0.877, "500 K": 0.916, "600 K": 0.94}}, "dielectric_response": {"method": "Perturbation theory in r²SCAN+rVV10 by our DFT code, on a shifted 2×2×2 mesh, with the ions' part from the harmonic modes at Γ. One soft mode can dominate that part in a cell.", "known_error": "These weren't themselves checked against measurements. In 356 oxide cells both constants were a median 2% above those of a method in VASP, whose static constant erred by about 25% against measured oxides. That one was 1.6 to 1.8 times too high for five of nine films with much La or Zr, and only 0.4 to 0.6 of the four highest measured constants, those of Nb₂O₅, SrTa₂O₆, LaLuO₃ and a bismuth borate.", "electronic_dielectric_constant": 4.29, "static_dielectric_constant": 21.0, "mean_born_charges_e": {"Hf": 4.91, "La": 4.29, "O": -2.49}}, "run_times": ["r²SCAN+rVV10 relaxation, perturbation theory with a field and Allen–Feldman sums in our DFT code (100 atoms): 993 s on 16 vCPUs (AMD EPYC)."]}